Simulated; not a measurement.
{"formula": "Ti2Si", "space_group": "Pnma", "property": "a calculation that gave no result", "of": {"calculation": "magnetocrystalline anisotropy", "settings": {"functional": "r2SCAN", "self-consistent": false}}, "method": {"name": "magnetocrystalline anisotropy, for the crystal as relaxed in r²SCAN", "program": "dft"}, "caution": "The crystal's structure or ground state is in some doubt; see the notes after the results.", "structure": {"cell": {"a": 5.326, "b": 4.223, "c": 8.122}, "sites": [["Ti", "4c", 0.0982, 0.25, 0.1901], ["Ti", "4c", 0.1569, 0.25, 0.5331], ["Si", "4c", 0.1913, 0.25, 0.8575]], "relaxed_in": "r²SCAN", "starting_structure": "a calculated one from the Open Quantum Materials Database"}, "ground_state": {"method": "r²SCAN", "program": "dft", "energy_above_hull_meV_per_atom": 74, "magnetic_order": "antiferromagnetic", "kind_of_order_is_decided_in_this_method": false}, "notes_on_the_results": {"notes": ["The anisotropy is not settled, since the spins' response to spin–orbit coupling could not be solved.", "The remaining notes are on the crystal's structure and ground state.", "The crystal lies 74 meV per atom above another structure of this formula, one built by analogy with a form of Hf₂Si, in space group I4/mcm.", "The magnetic order is undecided, since the lowest states are too close to rank with confidence. DFT often gives a metal weak moments that the real one lacks, so this one's may not be real."]}, "run_times": {"this_calculation": ["r²SCAN single point with force-theorem magnetic anisotropy, stopped by an error (12 atoms, 315 k-points, spin-polarised): 49 s on 16 vCPUs (AMD EPYC)."]}}